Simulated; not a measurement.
{"step": "Mo(N(CH3)2)4* + O* → Mo(CH3NCH2)(N(CH3)2)3* + OH*", "face": "Mo(321)", "about": "Part of a network of reactions for the thermal atomic layer deposition of Mo on itself. The slab was cut from the crystal at rev-vdW-DF2's lattice (a = 3.149 Å), and is 8.2 Å thick, with its lowest 45% of atoms held. It has narrow (110) terraces, between close-packed steps. In rev-vdW-DF2's tests of this slab with Cl, CO and an adatom, a finer k-mesh than the energies' moved an energy of adsorption by up to 0.02 eV (0.9%), a wider cell (where the site was the same) by 0.010 eV (0.5%), and more held layers by 0.007 eV (0.4%), where the percentages are of those energies' mean size.", "method": "Plane-wave PAW DFT in our DFT code. rev-vdW-DF2 made the structures and vibrations, from starts that learned potentials proposed, and r²SCAN+rVV10, optB88-vdW and RPBE are single points on those structures. optB88-vdW is close kin to rev-vdW-DF2, so their agreement shows little, and RPBE has no dispersion, so it binds large fragments too weakly. A star marks what is adsorbed. Each fragment is alone in its cell on a clean face, where a film that grows is crowded and rough. Energies are electronic, with no zero-point energy unless they say so. The slab is Mo99, with its lowest 45 atoms held, in a cell of 1.67 nm² by 27.5 Å, with a dipole correction. Its k-mesh is 2×2 shifted for structures and 2×2 shifted for energies, which are extrapolated from a Gaussian smearing of 0.2 eV. Each energy had a search for lower electronic states. rev-vdW-DF2's also tested for a magnet, and the other methods have spin only where it found one. Wavenumbers are with the slab held still, so by the reduced mass the stretch of a bond to one of its atoms is too low, by up to about half where that atom is much the lighter. Reactants and products are each at their lowest found, and apart, from runs that aren't among those timed here. For a metal complex that any cycle doses, a whole silane, H2, O2, O3 and N2O, that is only among the forms in which it lands from the gas. Atoms count as bonded within 1.22 times the sum of their covalent radii plus 0.1 Å, and hollows of different stacking aren't told apart.", "search": "The learned potential PET-MAD began 18 scans and 40 guesses with the bonds half made, and refined the lowest, which it also tried at 24 other places. Another learned potential climbed from 32 copies of the lowest tops. A second search began from a low pose of Mo(N(CH3)2)4* that DFT had relaxed. DFT tried 6 of the lowest paths, and a lower one may exist. Moves between sites and conformers are taken to be faster than the step. One calculator jumped between all these structures, which is the likely cause of any warning on its trajectory's energy.", "known_errors": ["Against 15 barriers of small molecules on Ru, Rh, Ir and NiAl, derived from measurements (three are those of functionals that match molecular beams, one of them RPBE), the mean absolute error was 0.41 eV (46% of the mean size) in rev-vdW-DF2, 0.50 (55%) in r²SCAN+rVV10, 0.35 (39%) in optB88-vdW and 0.16 (18%) in RPBE. On average rev-vdW-DF2 put the 7 from the gas 0.56 eV (77%) too low, the 5 splittings on the surface 0.29 eV (31%) too low and the 3 recombinations 0.28 eV (22%) too high. In rev-vdW-DF2, 29 differences between them of over 0.2 eV (0.87 on average) were 58% off, and 86% had the right sign. So rev-vdW-DF2 missed our pass mark (0.2 eV and 25%, with differences under 50% off and 85% right in sign). RPBE met it. Trends between faces are barely tested. No measured case had a halogen, a precursor or a large ligand, or was on Mo or a silicide.", "In all 26 whole reactions that were checked against tabulated enthalpies (of metal halides, carbonyls and RuO₄), all four methods put the way from the gaseous precursor to the film too far uphill, by a mean 1.6 to 1.9 eV a molecule (47% to 57% of the mean size). Their spread doesn't show this error, and how it's shared among the steps is unknown.", "A random 162 steps were searched again on PET-MAD alone, about three times as hard and from another seed. In rev-vdW-DF2 its top was over 0.1 eV lower (about 14% of a typical barrier) in 24, and that much higher in 11. Only 10 of the lower ones were converged saddles that lead to the products, and those were at most 0.5 eV lower.", "As a test of the program alone, VASP made r²SCAN+rVV10 single points on the same structures for 1099 steps of smaller fragments without spin. Its barriers differed from our DFT code's by a mean 0.004 eV (0.6% of their mean size), and by at most 0.03."], "outcome": "The top is a saddle that was converged on DFT's forces, with a negative curvature along its mode. DFT relaxations from its two sides gave the structures before and after it. Those could stop at 0.05 eV/Å, so either may be a shelf and no true minimum.", "top_above_the_reactants_eV": {"rev-vdW-DF2": 0.99, "r²SCAN+rVV10": 1.08, "optB88-vdW": 0.95, "RPBE": 0.64, "range": "0.44 eV, 48% of their mean size (0.13 eV without RPBE)"}, "reaction_energy_eV": {"rev-vdW-DF2": -0.01, "r²SCAN+rVV10": -0.05, "optB88-vdW": -0.03, "RPBE": -0.51, "range": "0.50 eV, 333% of their mean size (0.04 eV without RPBE)", "signs": "too near zero to tell"}, "rates": {"about": "By transition-state theory, at kT/h over the highest in free energy of the top and the two sides, with no tunnelling, diffusion or count of equivalent paths. Where two fragments meet, a constant is per site, and is to be multiplied by both coverages. The adsorbate's atoms vibrate harmonically on a rigid slab, with imaginary modes and those under 50 cm⁻¹ raised to that, which understates the entropy of what is loosely bound.", "°C": [200, 300, 400], "forward": {"rev-vdW-DF2_zero_point_change_to_the_top_eV": -0.12, "rev-vdW-DF2_prefactor_over_the_top_at_300_°C_per_s": "2.5e+13", "log10_rate_constant_per_s": {"rev-vdW-DF2": [4.0, 5.7, 6.9], "r²SCAN+rVV10": [3.0, 4.9, 6.2], "optB88-vdW": [4.4, 6.1, 7.2], "RPBE": [7.8, 8.8, 9.6], "range": [4.8, 3.9, 3.4], "range_without_RPBE": [1.4, 1.2, 1.0]}}, "backward": {"rev-vdW-DF2_zero_point_change_to_the_top_eV": -0.12, "rev-vdW-DF2_prefactor_over_the_top_at_300_°C_per_s": "5.1e+12", "log10_rate_constant_per_s": {"rev-vdW-DF2": [3.3, 4.9, 6.1], "r²SCAN+rVV10": [1.9, 3.8, 5.1], "optB88-vdW": [3.5, 5.1, 6.3], "RPBE": [1.8, 3.7, 5.1], "range": [1.7, 1.4, 1.2], "range_without_RPBE": [1.6, 1.3, 1.2]}}}, "in_rev-vdW-DF2": {"apart": {"Mo(N(CH3)2)4*": "Mo to 4 Mo; N to 1 Mo (×3); C to 1 Mo (×2)", "O*": "O to 3 Mo", "Mo(CH3NCH2)(N(CH3)2)3*": "Mo to 3 Mo; C to 2 Mo; N to 1 Mo (×3)", "OH*": "O to 2 Mo"}, "along_the_path": {"before": {"eV_against_the_top_on_the_structures_mesh": -0.99, "parting_C7–H9_Å": 1.1, "forming_H9–O38_Å": 2.15, "bonded": "Mo to 3 Mo; N to 1 Mo (×3); O to 2 Mo"}, "top": {"eV_against_the_top_on_the_structures_mesh": 0.0, "parting_C7–H9_Å": 1.49, "forming_H9–O38_Å": 1.17, "bonded": "Mo to 3 Mo; N to 1 Mo (×3); O to 2 Mo"}, "after": {"eV_against_the_top_on_the_structures_mesh": -0.72, "parting_C7–H9_Å": 2.6, "forming_H9–O38_Å": 0.98, "bonded": "Mo to 3 Mo; N to 1 Mo (×3); O to 2 Mo"}}, "at_the_top": {"bonds_to_the_slab_Å": {"Mo1–Mo(s)": [2.68, 2.82, 3.02], "N6–Mo(s)": [2.21], "N24–Mo(s)": [2.17], "N33–Mo(s)": [2.13], "O38–Mo(s)": [2.04, 2.06]}, "own_bonds_Å": {"Mo1–N6": 2.05, "C2–N6": 1.48, "Mo1–C7": 2.58, "N6–C7": 1.43, "Mo1–N15": 2.06, "C11–N15": 1.46, "N15–C16": 1.46, "Mo1–N24": 2.12, "C20–N24": 1.48, "N24–C25": 1.47, "Mo1–N33": 2.24, "C29–N33": 1.48, "N33–C34": 1.47, "H9–O38": 1.17}, "bader_charge_e": -1.47, "bader_charges_e": {"Mo1": 1.35, "C2": 0.28, "N6": -1.11, "C7": 0.04, "C11": 0.33, "N15": -1.04, "C16": 0.34, "C20": 0.28, "N24": -1.09, "C25": 0.3, "C29": 0.28, "N33": -1.09, "C34": 0.3, "O38": -1.12}, "work_function_eV": {"clean": 4.46, "with_it": 3.54}, "d_band_centre_of_the_bonded_atoms_when_clean_eV": -0.16, "largest_move_of_a_slab_atom_Å": 0.18, "wavenumbers_cm-1": "1168i 46 54 63 78 87 109 121 135 138 151 162 173 178 192 202 207 222 226 228 239 242 259 264 271 275 289 298 309 318 322 343 359 403 442 450 453 501 503 522 541 557 581 825 879 890 910 921 995 997 1013 1020 1047 1052 1054 1069 1090 1095 1097 1103 1108 1111 1118 1162 1182 1188 1190 1198 1242 1363 1368 1370 1376 1383 1386 1391 1396 1397 1399 1404 1411 1413 1417 1423 1431 1434 1437 1441 1448 1450 1459 2675 2761 2813 2846 2852 2873 2876 2881 2898 2903 2905 2925 2932 2940 2958 2990 3006 3027 3039 3041 3048 3071 3111", "structure_Å": "Mo1 0.00 0.00 2.18; C2 0.09 -2.96 2.17; H3 0.53 -3.90 1.76; H4 0.22 -2.93 3.26; H5 -0.98 -2.99 1.92; N6 0.72 -1.80 1.51; C7 2.05 -1.55 1.97; H8 2.22 -1.40 3.05; H9 2.79 -2.83 1.76; H10 2.71 -0.96 1.30; C11 0.83 -0.88 5.07; H12 0.33 -1.38 5.92; H13 1.55 -0.15 5.50; H14 1.40 -1.65 4.55; N15 -0.16 -0.22 4.22; C16 -1.04 0.50 5.12; H17 -1.61 -0.19 5.78; H18 -0.46 1.16 5.79; H19 -1.75 1.13 4.58; C20 0.43 2.89 2.90; H21 0.27 2.67 3.97; H22 1.02 3.82 2.81; H23 -0.54 3.08 2.42; N24 1.14 1.78 2.23; C25 2.50 1.73 2.79; H26 2.48 1.60 3.89; H27 3.03 2.69 2.59; H28 3.08 0.92 2.34; C29 -2.87 1.76 2.48; H30 -3.92 1.69 2.13; H31 -2.88 2.03 3.55; H32 -2.40 2.57 1.90; N33 -2.19 0.47 2.22; C34 -2.98 -0.60 2.83; H35 -4.01 -0.64 2.38; H36 -3.16 -0.44 3.91; H37 -2.51 -1.58 2.69; O38 3.34 -3.81 1.46; Mo(s) 0.22 -1.24 -0.56; Mo(s) -1.70 0.40 0.15; Mo(s) 0.67 1.79 0.11; Mo(s) 2.44 -5.04 0.09; Mo(s) 4.84 -3.61 0.06"}}, "notes": ["Whatever has over nine atoms other than H is in a wider cell than the rest. Each energy is taken against its own cell's clean slab."], "run_times": ["a search for a fragment's poses with the learned potential PET-MAD (136 atoms): 3,778 s on 16 vCPUs (Intel Xeon).", "a search for a step's saddles with the learned potential PET-MAD, 2 runs (137 atoms): 4,732 to 5,242 s each on 16 vCPUs (Intel Xeon).", "rev-vdW-DF2 search for a saddle and its ends in our DFT code, with the learned potential PET-MAD choosing the steps, 3 runs (137 atoms): 1,402 to 6,161 s each on 16 vCPUs (AMD EPYC, Intel Xeon).", "rev-vdW-DF2 relaxation of a slab in our DFT code (99 atoms): 82 s on 16 vCPUs (AMD EPYC).", "rev-vdW-DF2 single point on a slab in our DFT code, with a search for lower electronic states, 3 runs (99 to 137 atoms): 55 to 1,865 s each on 16 vCPUs (AMD EPYC, Intel Xeon).", "r²SCAN+rVV10 single point on a slab in our DFT code, with a search for lower electronic states, 2 runs (99 to 137 atoms): 239 to 581 s each on 16 vCPUs (AMD EPYC).", "optB88-vdW single point on a slab in our DFT code, with a search for lower electronic states, 2 runs (99 to 137 atoms): 105 to 264 s each on 16 vCPUs (AMD EPYC, Intel Xeon).", "RPBE single point on a slab in our DFT code, with a search for lower electronic states, 2 runs (99 to 137 atoms): 40 to 221 s each on 16 vCPUs (AMD EPYC, Intel Xeon).", "searches for saddles and their ends with a learned potential, and not DFT (137 atoms): 29 s on one shared H100.", "rev-vdW-DF2 force constants of an adsorbate by finite differences in our DFT code, 7 runs (137 atoms): 1,186 to 3,552 s each on 16 vCPUs (AMD EPYC, Intel Xeon)."]}